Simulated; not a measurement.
{"formula": "LaYAgAu", "space_group": "Amm2", "property": "optical response and colour of a metal", "method": {"name": "r²SCAN", "program": "dft", "known_error": "In our tests on 21 metals, its reflectance near 633 nm missed the measured one by 4 percentage points in the median, but by 19 to 28 in copper, TiN and AuAl₂, and in an earlier test by 38 in VN."}, "notes": ["The spectrum is that of independent particles, without local fields or spin–orbit coupling. The free electrons' damping isn't calculated, but taken as 0.1 eV. The transitions between bands are smeared by 0.1 eV, and their lifetimes, which would smooth peaks and dips, are left out.", "A reflectance is a flat surface's at normal incidence, and the colour is that of its mirror reflection in daylight. They and ε are means over polarisations. The film is free-standing and has that mean ε, and the sunlight is AM1.5G. The sphere is far smaller than the wavelength, and a value for a range is a mean over photon energy.", "r²SCAN puts the filled d bands of Ag and Au too high, so any transitions from them begin too low, in a true metal by some tenths of an eV. r²SCAN misplaces the f levels of La, so the transitions from or to them are unreliable.", "The lowest plasmon is taken as the first energy at which ε₁ rises through zero with an ε₂ under 2, or under 5 if that zero is sharp. The strongest peak of energy loss can lie far higher. Over 8 eV ε₁ often grazes zero, so the plasmon can be many eV wide, and another zero could have counted. Its energy hasn't been tested against measurement."], "structure": {"cell": {"a": 4.764, "b": 3.88, "c": 11.313}, "sites": [["La", "2a", 0, 0, 0], ["Y", "2b", 0.5, 0, 0.2756], ["Ag", "2b", 0.5, 0, 0.5587], ["Au", "2a", 0, 0, 0.7244]], "relaxed_in": "r²SCAN", "starting_structure": "a calculated one from the Alexandria database"}, "values": {"unscreened_plasma_energy_of_free_electrons_eV": 3.39, "least_unscreened_plasma_energy_over_polarisations_eV": 3.22, "polarisation_of_plasmon_and_onset": "along b", "lowest_plasmon_eV": 10.88, "interband_onset_eV": null, "reflectance_percent": {"450 nm": 41, "550 nm": 56, "633 nm": 63, "650 nm": 64}, "permittivity_at_633_nm": {"ε1": -8.4, "ε2": 11}, "interband_ε2": {"0.5 eV": 94, "0.75 eV": 53, "1 eV": 34, "1.25 eV": 28, "1.5 eV": 21, "2 eV": 11, "3 eV": 6.7, "5 eV": 5.4}, "plasmonic_quality_−ε1/ε2_at_633_nm": 0.75, "colour_CIELAB": {"L*": 80, "a*": 1, "b*": 15, "C*": 15}, "sunlight_absorbed_by_an_opaque_piece_percent": 38, "daylight_through_a_10_nm_film_percent": 42, "width_of_hyperbolic_range_eV": 0.0, "absorption_of_a_small_sphere_in_water_um2_per_um3": {"400 to 700 nm": 30, "700 to 1350 nm": 5.5}, "mean_interband_ε2_from_800_to_2500_nm": 42}, "ground_state": {"method": "r²SCAN", "program": "dft", "energy_above_hull_meV_per_atom": 31, "magnetic_order": "none"}, "notes_on_the_results": {"notes": ["The free electrons' plasma energy is 3.39 eV (3.3 along a, 3.6 along b and 3.2 along c). The plasmon is given for light polarised along b, where the crystal conducts best. That polarisation's ε₁ first rises through zero at 3.68 eV, but with an ε₂ of 4.7 that is too damped to count as a plasmon. With such a loss a zero counts only if its width is under a fifth of its energy, and this one's width is 1.40 eV. The lowest zero that is sharp, or has little loss, is the plasmon at 10.88 eV.", "Up to 8 eV, the mean ε₂ of the transitions between bands has a local peak of 6.7 at 6.2 eV. For light polarised along b, the ε₂ of the transitions between bands is already over 1 at 0.3 eV, the lowest energy that is looked at, so no onset is given. A clear window, in which it stays under 1 just above the plasmon, is looked for only where the plasmon lies under 5 eV.", "At 633 nm, depending on the polarisation, it reflects 57% along a, 65% along b and 67% along c, a contrast of 10 points.", "The absorption of a small sphere of it in water has no strong, clear peak between 0.5 and 5 eV. The sphere's plasmon needs ε₁ near −3.5 and a small ε₂.", "From 2.58 eV to 4.49 eV, ε₁ is negative for one polarisation and positive for another, and that is the widest of several such stretches. But to count as hyperbolic it has to be larger in size than ε₂ in both, and no such range is 0.05 eV wide. Within that stretch it comes nearest at 3.12 eV, where ε is 2.3 + 7.6i along a, −1.5 + 6.2i along b and −2.0 + 6.6i along c."]}, "run_times": {"this_property": ["r²SCAN single point with independent-particle optics (4 atoms, 576 k-points, 78 bands, k·p interpolation between the k-points): 79 s on 4 vCPUs (AMD EPYC)."]}}